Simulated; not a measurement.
{"formula": "ScPd2AgGa2", "space_group": "P-3m1", "property": "electric field gradients and quadrupole couplings", "method": {"name": "r²SCAN", "program": "our DFT code", "known_error": "In our tests on 74 crystals, 83 quadrupole couplings of various elements lay typically 10% from the measured ones, and within 25% four times in five, though small ones can be far off."}, "notes": ["The gradients are for atoms at rest. Vzz is the tensor's principal value of largest size. A coupling is the size of eQVzz/h, for the isotope's tabulated quadrupole moment Q (Stone, IAEA, INDC(NDS)-0833, 2021).", "The gradient at Pd is what is left of large parts that cancel. In our repeats of gradients over 0.3 × 10²¹ V/m² that passed our other checks, our DFT code's and VASP's sizes differed by over a quarter at 3 of 36 sites of Pd and 12 of 55 of Pt."], "caution": "Some of these results are doubtful; see the notes after them.", "values": {"sites": {"Sc": {"Vzz_1e21_V_per_m2": -1.86, "asymmetry": 0.0, "isotope": "45Sc", "quadrupole_coupling_size_MHz": 9.88, "highest_NQR_line_MHz": 2.12}, "Pd": {"Vzz_1e21_V_per_m2": 5.29, "asymmetry": 0.0, "isotope": "105Pd", "quadrupole_coupling_size_MHz": 84.4, "highest_NQR_line_MHz": 25.3}, "Ag": {"Vzz_1e21_V_per_m2": 2.3, "asymmetry": 0.0}, "Ga": {"Vzz_1e21_V_per_m2": 9.08, "asymmetry": 0.0, "Vzz_axis": "along c (towards a neighbouring Pd)", "isotope": "69Ga", "quadrupole_coupling_size_MHz": 37.5, "highest_NQR_line_MHz": 18.8}}}, "structure": {"cell": {"a": 4.4, "c": 5.853}, "sites": [["Sc", "1a", 0, 0, 0], ["Pd", "2d", "1/3", "2/3", 0.264], ["Ag", "1b", 0, 0, 0.5], ["Ga", "2d", "1/3", "2/3", 0.7387]], "relaxed_in": "r²SCAN", "starting_structure": "a calculated one from the Alexandria database"}, "ground_state": {"method": "r²SCAN", "program": "our DFT code", "energy_above_hull_meV_per_atom": 64, "magnetic_order": "none"}, "notes_on_the_results": {"notes": ["By Löwdin's projections, Ga's p orbital along the axis of Vzz holds 0.70 electrons, and the two across it 0.89 each on average. These counts move charge from anions to cations, so they compare only between sites with like neighbours, and to about 0.03 electron. In our tests an imbalance of under 0.2 electron followed the gradient poorly.", "At Sc, Pd and Ag, a coarser mesh of k-points may change the gradient by up to a quarter, or by 0.04 × 10²¹ V/m² where it is small."]}, "run_times": {"this_property": ["Our DFT code, r²SCAN single point with electric field gradients (6 atoms, 4,500 k-points): 13 s on 16 vCPUs (AMD EPYC).", "Our DFT code, r²SCAN single point with electric field gradients (6 atoms, 2,304 k-points): 27 s on 4 vCPUs (AMD EPYC).", "Our DFT code, r²SCAN single point (6 atoms, 972 k-points): 21 s on 4 vCPUs (AMD EPYC).", "Together these used 6.7 vCPU-minutes."]}}